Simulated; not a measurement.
{"formula": "Ca4P6O19", "space_group": "P-1", "property": "point defect", "of": {"defect": "O vacancy", "site": ["O", "2i", 0.1792, 0.9681, 0.4417]}, "method": {"name": "HSE06 supercell at one k-point, with the atoms held where r²SCAN left them after a search in PBEsol, and corrected for its size", "program": "VASP 6.6.1, with our DFT code for the band gap and the permittivities, and pydefect 0.10.1 for the correction", "known_error": "Seven anion vacancies' levels were 0.5 eV from measured ones on average."}, "notes": ["Only the nearest neighbours are listed, so longer bonds may be left out.", "The remaining notes are on the crystal's structure and ground state.", "The gap in r²SCAN is typically 20 to 30% too narrow, by our tests."], "caution": "Some of these results are doubtful; see the notes after them.", "structure": {"cell": {"a": 6.872, "b": 9.173, "c": 12.82, "alpha": 109.59, "beta": 99.91, "gamma": 91.63}, "sites": [["Ca", "2i", 0.0264, 0.1837, 0.1478], ["Ca", "2i", 0.0986, 0.6484, 0.3338], ["Ca", "2i", 0.1878, 0.0094, 0.6348], ["Ca", "2i", 0.3537, 0.8716, 0.1223], ["P", "2i", 0.125, 0.1875, 0.88], ["P", "2i", 0.2049, 0.6307, 0.6212], ["P", "2i", 0.2728, 0.0526, 0.3754], ["P", "2i", 0.2857, 0.4621, 0.0923], ["P", "2i", 0.3733, 0.3314, 0.5833], ["P", "2i", 0.465, 0.759, 0.8496], ["O", "2i", 0.0023, 0.1172, 0.9436], ["O", "2i", 0.0061, 0.7753, 0.2126], ["O", "2i", 0.0496, 0.5941, 0.6795], ["O", "2i", 0.1113, 0.0958, 0.2973], ["O", "2i", 0.1286, 0.4324, 0.1523], ["O", "2i", 0.1601, 0.7245, 0.5462], ["O", "2i", 0.1792, 0.9681, 0.4417], ["O", "2i", 0.2197, 0.2677, 0.6307], ["O", "2i", 0.2404, 0.35, 0.9652], ["O", "2i", 0.2891, 0.0892, 0.8369], ["O", "2i", 0.2887, 0.477, 0.5504], ["O", "2i", 0.3066, 0.8138, 0.9163], ["O", "2i", 0.3355, 0.6204, 0.0943], ["O", "2i", 0.3502, 0.1336, 0.1202], ["O", "2i", 0.3892, 0.2156, 0.4635], ["O", "2i", 0.3902, 0.7255, 0.7181], ["O", "2i", 0.4241, 0.6185, 0.3492], ["O", "2i", 0.4378, 0.9725, 0.3201], ["O", "2i", 0.4901, 0.4047, 0.1422]], "relaxed_in": "r²SCAN", "starting_structure": "a calculated one from the Materials Project"}, "values": {"host_band_gap_eV": 7.43, "stable_charges": [2, 1, 0], "further_charges_may_be_stable": true, "transition_levels": [{"charges": "+2/+1", "above_valence_band_eV": 2.23, "below_conduction_band_eV": 5.21}, {"charges": "+1/0", "above_valence_band_eV": 2.64, "below_conduction_band_eV": 4.8}]}, "ground_state": {"method": "r²SCAN", "program": "our DFT code", "energy_above_hull_meV_per_atom": 1, "magnetic_order": "none"}, "notes_on_the_results": {"notes": ["Charges from +2 to 0 were calculated, in a supercell of 116 atoms whose images lie 11.3 Å apart. There, at one mean-value k-point, away from Γ, VASP relaxed eight defect structures with PBEsol, and then, with r²SCAN, the best at each charge that the defect held. A relaxation stops, often at its first step in the second functional, once it is predicted to gain under 4 meV more in the first or 8 meV in the second, and that gain is counted. One that runs out of steps may have up to 50 meV left. The size correction (after Kumagai and Oba) uses a static permittivity of 6.1 to 10.7 by axis. Of three sites it is on the one that is lowest at a charge of +2, by 0.67 and 2.67 eV in PBEsol. Its other charges were started only there, and on another site its levels may differ. Of the 19 sites that O has, only three were calculated.", "VASP then ran HSE06 on three of the defect's structures and on the perfect cell, with the atoms held. Those are the states that were stable in r²SCAN or might become so, and the hybrid hasn't tested any other charge. The valence-band top is the perfect cell's highest level, moved by r²SCAN's step from its k-point to the true top, and the gap of 7.4 eV is HSE06's by our DFT code.", "As the Fermi level rises through the gap, the defect's charge goes from +2 to +1, then 0. (+2/+1) lies 2.23 eV above the valence-band top and 5.21 eV below the conduction-band bottom. (+1/0) lies 2.64 eV above the valence-band top and 4.80 eV below the conduction-band bottom. No negative state was found to be stable in the gap.", "Counting from the valence-band top, the study from r²SCAN's energies, in the same gap, has (+2/+1) at 2.11 eV; (+1/0) at 2.67 eV.", "At a charge of +2, one P atom nearby moves 1.4 Å away from the site, and then has 3 O at 1.46 to 1.54 Å. At a charge of +1, with one unpaired electron and 83% of the atoms' spin on one P and two O, its nearest P (at first 1.53 Å away) moves about 0.2 Å outwards. At a charge of 0, its nearest P (at first 1.53 Å away) moves about 0.15 Å inwards.", "No run was made at a negative charge, since the search stops where PBEsol shows no level of the defect's own for more electrons, so such a state isn't ruled out.", "HSE06 often makes so wide a gap too narrow, by a few tenths of an eV or, in the widest, by over 2 eV, so levels may lie further from one edge or both than is given, and one just inside the true gap may be missed."]}, "run_times": {"this_property": ["Our DFT code, r²SCAN single point (58 atoms, 18 k-points): 13 s on 16 vCPUs (AMD EPYC).", "Our DFT code, HSE06 single point with band energies (58 atoms, 12 k-points, bands at 1 k-point): 4.4 min on 32 vCPUs (AMD EPYC).", "Our DFT code, r²SCAN single point with band energies (58 atoms, 36 k-points, bands at 4 k-points): 26 s on 16 vCPUs (AMD EPYC).", "Our DFT code, r²SCAN DFPT Γ-point phonons, permittivity and Born charges with their ground state (58 atoms, 18 k-points, further k-points of its own for the field's response): 5.6 min on 16 vCPUs (AMD EPYC).", "pydefect, finite-size charge corrections, 10 runs: 2 to 3 s each on 4 vCPUs (AMD EPYC), summing to 22 s.", "Its runs, timed or not, include those on the perfect crystal, and the semilocal search for the defect's structures."]}}